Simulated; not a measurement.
{"formula": "CdRh2O4", "space_group": "Fd-3m", "property": "Raman spectrum", "method": {"name": "harmonic modes at Γ, from force constants, Born charges and Raman tensors by perturbation theory in r²SCAN, with Placzek's formula for a powder's areas at 532 nm and 300 K, off resonance", "program": "The DFT code, with our own scripts for the modes, their symmetries and their areas", "known_error": "In our tests on 40 insulators, half of 110 measured Raman lines were met within 1.4%, and nine in ten within 7%; the line of largest area was the one that is measured strongest in 8 of 10 crystals (whose spectra we took from memory), and no efficiency was set against a measured one."}, "notes": ["Strongest means of largest area. Widths aren't calculated, and a narrow line may stand taller.", "Only a few kinds of bond are examined in naming a mode's motion, so it may also stretch others.", "The remaining notes are on the crystal's structure and ground state.", "The gap of an oxide of Zn, Cd, In or tetravalent Sn in r²SCAN is often half the real one."], "caution": "Some of these results are doubtful; see the notes after them.", "values": {"lines_allowed_by_symmetry": 5, "strongest_line_cm-1": 478, "strongest_line_percent_of_area": 53, "strongest_line_efficiency_1e-9_per_cm_per_sr": 1200, "total_efficiency_1e-9_per_cm_per_sr": 2200, "lines": [{"frequency_cm-1": 122, "symmetry": "T2g", "area_percent_of_strongest": 2, "kinetic_energy_and_motion": "Cd 97%"}, {"frequency_cm-1": 478, "symmetry": "Eg", "area_percent_of_strongest": 100, "kinetic_energy_and_motion": "O 100%; stretches Rh–O"}, {"frequency_cm-1": 492, "symmetry": "T2g", "area_percent_of_strongest": 64, "kinetic_energy_and_motion": "O 98%; stretches Rh–O"}, {"frequency_cm-1": 550, "symmetry": "T2g", "area_percent_of_strongest": 2, "kinetic_energy_and_motion": "O 99%; stretches Rh–O and Cd–O"}, {"frequency_cm-1": 623, "symmetry": "A1g", "area_percent_of_strongest": 19, "kinetic_energy_and_motion": "O 100%; stretches Cd–O and Rh–O"}], "optical_modes_by_where_symmetry_allows_them": {"Raman": "A1g + Eg + 3T2g", "infrared": "4T1u", "neither Raman nor infrared": "2A2u + 2Eu + T1g + 2T2u"}, "mean_electronic_permittivity": 7.5}, "structure": {"origin_choice": 2, "cell": {"a": 8.795}, "sites": [["Cd", "8a", 0.125, 0.125, 0.125], ["Rh", "16d", 0.5, 0.5, 0.5], ["O", "32e", 0.2679, 0.2679, 0.2679]], "relaxed_in": "r²SCAN", "starting_structure": "a measured one from the Crystallography Open Database"}, "ground_state": {"method": "r²SCAN", "program": "dft", "energy_above_hull_meV_per_atom": 0, "magnetic_order": "none"}, "notes_on_the_results": {"notes": ["With a least direct gap of only 1.27 eV in r²SCAN, the Raman strengths are rough, and in our test a gap of 1.2 eV gave ZnO the wrong strongest line. They grow fast as a gap narrows, so any error in the gap shows in them, and a laser of 2.33 eV that is near the real gap, or above it, gives other strengths, by resonance.", "A separate calculation of its harmonic spectrum, by frozen waves, found no imaginary mode at its own wavevectors."]}, "run_times": {"this_property": ["r²SCAN DFPT Γ-point phonons, permittivity and Born charges with their ground state (14 atoms, 5×5×5 k-mesh, further k-points of its own for the field's response): 44 s on 16 vCPUs (AMD EPYC).", "r²SCAN DFPT Raman tensors and χ⁽²⁾ with their ground state (14 atoms, 4×4×4 k-mesh, 6×6×6 k-mesh for the density and further k-points of its own for the field's response): 96 s on 16 vCPUs (Intel Xeon).", "Together these used 37 vCPU-minutes."]}}